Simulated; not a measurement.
{"formula": "MnPaI6", "space_group": "C2/m", "property": "refractive index and optical absorption", "method": {"name": "r²SCAN+U+rVV10 by independent particles, moved to HSE06's gap, without excitons, local fields, phonons or spin–orbit coupling", "program": "dft", "known_error": "We have no test on magnets, and in our tests on 54 other crystals with direct gaps over 1.2 eV, it missed the refractive index measured below the gap by 3% on average."}, "notes": ["Spin–orbit coupling, which is left out, splits a partly filled f shell, and may change the gap and this spectrum markedly.", "The onsets share the error of HSE06's gap. We have no test on such magnets, and in our tests on four magnetic dioxides of actinides HSE06 missed the measured gap by 0.3 eV on average.", "Coordinates of k are in the reciprocal axes of the conventional cell.", "The remaining notes are on the crystal's structure and ground state.", "Few compounds of Pa have been made, so a missing competing phase is likelier than usual.", "A partly filled 5f shell has several states in r²SCAN, and a calculation can end in one that is up to 0.1 eV per atom above the lowest, with another gap and another ranking of the magnetic orders.", "r²SCAN puts the filled 5f levels of protactinium too high and the empty ones too low, so the real gap may be much wider than r²SCAN's, as it was by 1.5 to 2 eV in our tests of three dioxides.", "With spin–orbit coupling a gap in r²SCAN+U+rVV10 is usually too narrow, so it needn't be nearer the real one than the gap without.", "r²SCAN+U+rVV10 can choose the wrong magnetic order, or give one to a crystal that really has none."], "caution": "The crystal's structure or ground state is in some doubt; see the notes after the results.", "structure": {"cell": {"a": 7.305, "b": 12.788, "c": 7.31, "beta": 109.58}, "sites": [["Mn", "2a", 0, 0, 0], ["Pa", "2d", 0, 0.5, 0.5], ["I", "4i", 0.2509, 0, 0.7524], ["I", "8j", 0.2361, 0.1639, 0.2396]], "relaxed_in": "r²SCAN+U+rVV10 (U = 1.7 eV on Mn)", "starting_structure": "a calculated one from the Alexandria database"}, "values": {"refractive_index_at_long_wavelengths": 2.06, "electronic_permittivity": 4.23, "refractive_index_at_589_nm": 2.12, "refractive_index_at_589_nm_by_polarisation": {"along b": 2.07, "at 53° from c": 2.14, "at 34° from a": 2.16}, "birefringence_at_long_wavelengths": 0.08, "birefringence_at_589_nm": 0.096, "abbe_number": 22, "onset_of_direct_absorption_at_1_per_μm_eV": 4.09, "onset_above_band_gap_eV": 1.14, "onset_of_direct_absorption_at_10_per_μm_eV": 4.31, "direct_absorption_at_589_nm_per_μm": 0, "efficiency_of_an_ideal_solar_cell_0.5_μm_thick_by_direct_absorption_percent": 0.7}, "ground_state": {"method": "r²SCAN+U+rVV10", "program": "dft", "energy_above_hull_meV_per_atom": 30, "magnetic_order": "ferromagnetic", "kind_of_order_is_decided_in_this_method": false}, "notes_on_the_results": {"notes": ["Every transition is moved up by 1.91 eV, which makes the least direct gap 2.96 eV, as in HSE06. That is also its band gap, to within 0.02 eV.", "The transition across r²SCAN+U+rVV10's least direct gap, at a point near k = (0.32, 0.03, −0.27), is forbidden or nearly so: its Kane energy 2|p|²/m is under 0.01 eV. The first transition at that point whose mean Kane energy is 1 eV or more lies 2.82 eV higher.", "Direct absorption that is under 1 per μm, but can still matter in a thick piece, begins at the least direct gap of 2.96 eV.", "Some polarisation reaches 1 per μm at 4.05 eV, and at 4.16 eV all of them do, a spread of 0.11 eV. The first polarisation lies along b and the last at 33° from c, 90° apart.", "Up to 10 eV, the mean ε₂, smoothed by 0.1 eV, has peaks of 6.2 at 6.1 eV and 6.8 at 9.0 eV.", "Sunlight (AM1.5G) offers 2.2 mA/cm² above the band gap of 2.95 eV, of which a film 500 nm thick on a mirror, with no reflection at its front, absorbs 0.3. With only the radiative loss of a perfect absorber with that gap, a film's efficiency would be 0.7%. That is as uncertain as the absorption near the edge.", "The shift exceeds the gap that it corrects, so the strength of the absorption near the edge is uncertain. Where that absorption is strong, the index is uncertain too, even at long wavelengths. In a magnet one shift for all transitions is crude, and those within an ion's own shell, which colour many such crystals, are missing. Local fields would lower the index and the absorption most for light polarised perpendicular to its layers. In our tests on four layered semiconductors, that index less the one within the layers was 0.2 to 0.6 too high, so a large birefringence may be half the real one, and a small one many times too small or of the wrong sign. With Pa, spin–orbit coupling could lower the edge by anything from almost nothing to about 1.2 eV, and no value from this spectrum is corrected for that. If p, d or f levels of Pa and I form a band edge, spin–orbit coupling mixes them, which can brighten a weak or forbidden transition, though not one that parity forbids, and can shrink the spread between polarisations. r²SCAN+U+rVV10 misplaces the f levels of Pa, so the transitions from or to them are unreliable.", "The remaining notes are on the crystal's structure and ground state.", "The ground state's moments on protactinium are the spins alone, without the orbital moments that spin–orbit coupling brings. The real moments on protactinium, and their order, may be quite different, or they may vanish.", "The magnetic order is undecided, since the lowest states are too close to rank with confidence."]}, "run_times": {"this_property": ["HSE06 single point with band energies, 2 runs (8 atoms, 3×3×3 k-mesh, bands at 6 k-points, spin-polarised): 1.9 to 2.2 min each on 16 vCPUs (AMD EPYC).", "PBEsol+U single point, 2 runs (8 atoms, 8 k-points, spin-polarised): 16 to 93 s each on 4 vCPUs (Intel Xeon).", "PBEsol+U search for the lowest filling of the orbitals (8 atoms, 8 k-points, spin-polarised, light settings): 2.0 min on 4 vCPUs (Intel Xeon).", "r²SCAN+U+rVV10 single point with independent-particle optics, 2 runs (8 atoms, 150 k-points, spin-polarised): 35 s (1 k-point for the optics, 32 empty bands) and 5.8 min (71 empty bands, k·p interpolation between the k-points) on 16 vCPUs (AMD EPYC).", "Together these used 3.1 vCPU-hours."]}}